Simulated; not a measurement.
{"formula": "HgCd4Po5", "space_group": "R3m", "property": "optical response and colour of a metal", "method": {"name": "r²SCAN+rVV10", "program": "dft", "known_error": "In our tests on 21 metals, its reflectance near 633 nm missed the measured one by 4 percentage points in the median, but by 19 to 28 in copper, TiN and AuAl₂, and in an earlier test by 38 in VN."}, "notes": ["The spectrum is that of independent particles, without local fields or spin–orbit coupling. The free electrons' damping isn't calculated, but taken as 0.1 eV. The transitions between bands are smeared by 0.1 eV, and their lifetimes, which would smooth peaks and dips, are left out.", "A reflectance is a flat surface's at normal incidence, and the colour is that of its mirror reflection in daylight. They and ε are means over polarisations. The film is free-standing and has that mean ε, and the sunlight is AM1.5G. The sphere is far smaller than the wavelength, and a value for a range is a mean over photon energy.", "The remaining notes are on the crystal's structure and ground state.", "Nearly all the compounds of Po from which the hull is built are copies of like elements' compounds, so a missing competing phase is likelier than usual."], "caution": "Some of these results are doubtful; see the notes after them.", "structure": {"cell": {"a": 4.747, "c": 58.07}, "sites": [["Hg", "3a", 0, 0, 0], ["Cd", "3a", 0, 0, 0.2], ["Cd", "3a", 0, 0, 0.4001], ["Cd", "3a", 0, 0, 0.5999], ["Cd", "3a", 0, 0, 0.8001], ["Po", "3a", 0, 0, 0.0502], ["Po", "3a", 0, 0, 0.2501], ["Po", "3a", 0, 0, 0.4501], ["Po", "3a", 0, 0, 0.6499], ["Po", "3a", 0, 0, 0.8501]], "relaxed_in": "r²SCAN+rVV10", "starting_structure": "a guess, made by putting other elements into another crystal's structure, with its cell estimated from like compounds, by learned potentials and a fit to DFT's volumes"}, "values": {"unscreened_plasma_energy_of_free_electrons_eV": null, "polarisation_of_plasmon_and_onset": "none, as they are those of the mean ε", "lowest_plasmon_eV": null, "interband_onset_eV": null, "reflectance_percent": {"450 nm": 31, "550 nm": 38, "633 nm": 39, "650 nm": 38}, "permittivity_at_633_nm": {"ε1": 13, "ε2": 10}, "interband_ε2": {"0.5 eV": 4.6, "0.75 eV": 3.6, "1 eV": 3.3, "1.25 eV": 4.4, "1.5 eV": 4.8, "2 eV": 11, "3 eV": 7.5, "5 eV": 6.8}, "colour_CIELAB": {"L*": 68, "a*": -1, "b*": 8, "C*": 8}, "sunlight_absorbed_by_an_opaque_piece_percent": 66, "daylight_through_a_10_nm_film_percent": 37, "width_of_hyperbolic_range_eV": 0.0, "absorption_of_a_small_sphere_in_water_um2_per_um3": {"400 to 700 nm": 12, "700 to 1350 nm": 2.4}, "mean_interband_ε2_from_800_to_2500_nm": 4.0}, "ground_state": {"method": "r²SCAN+rVV10", "program": "dft", "energy_above_hull_meV_per_atom": 7, "magnetic_order": "none"}, "notes_on_the_results": {"notes": ["In this method it is a semimetal, whose few free carriers depend on how the Fermi level is smeared. Their plasma energy comes out about 0.3 eV (0.3 across c and 0.2 along c), which is too rough to count as a value, and the plasmon gets none either.", "Up to 8 eV, the mean ε₂ of the transitions between bands has local peaks of 12 at 2.1 eV, 17 at 4.4 eV and 8.7 at 5.8 eV. It is already over 1 at 0.3 eV, the lowest energy that is looked at, so no onset is given.", "The absorption of a small sphere of it in water has no strong, clear peak between 0.5 and 5 eV, but rises to 75 μm² per μm³ by 5 eV. The sphere's plasmon needs ε₁ near −3.5 and a small ε₂.", "The remaining notes are on the crystal's structure and ground state.", "The ground state's bands, in r²SCAN+rVV10, touch or overlap only slightly, and that functional can close a real gap."]}, "run_times": {"this_property": ["r²SCAN+rVV10 single point with independent-particle optics (10 atoms, 196 k-points, 100 empty bands, k·p interpolation between the k-points): 39 min on 16 vCPUs (Intel Xeon)."]}}